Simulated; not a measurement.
{"formula": "ThAl", "space_group": "Cmcm", "property": "Raman spectrum", "method": {"name": "harmonic modes at Γ, from force constants by displacements in r²SCAN", "program": "The DFT code, with our own scripts for the modes and their symmetries", "known_error": "In our tests on 8 metals, half of 23 measured Raman lines were met within 2.1%, but three were 13 to 15% off."}, "notes": ["The lines' areas aren't calculated.", "Scattering by magnons is left out.", "The k-points can move a metal's low modes far: in our tests a denser mesh raised one by half in one metal, and made a large imaginary one real in another.", "The vibrations are calculated without spin–orbit coupling, which can shift them with such heavy atoms."], "caution": "Some of these results are doubtful; see the notes after them.", "values": {"lines_allowed_by_symmetry": 6, "strongest_line_cm-1": null, "strongest_line_percent_of_area": null, "strongest_line_efficiency_1e-9_per_cm_per_sr": null, "total_efficiency_1e-9_per_cm_per_sr": null, "lines": [{"frequency_cm-1": 82, "symmetry": "Ag", "kinetic_energy_and_motion": "Th 100%"}, {"frequency_cm-1": 83, "symmetry": "B3g", "kinetic_energy_and_motion": "Th 99%"}, {"frequency_cm-1": 85, "symmetry": "B1g", "kinetic_energy_and_motion": "Th 97%"}, {"frequency_cm-1": 236, "symmetry": "B1g", "kinetic_energy_and_motion": "Al 97%"}, {"frequency_cm-1": 294, "symmetry": "Ag", "kinetic_energy_and_motion": "Al 100%"}, {"frequency_cm-1": 344, "symmetry": "B3g", "kinetic_energy_and_motion": "Al 99%"}], "optical_modes_by_where_symmetry_allows_them": {"Raman": "2Ag + 2B1g + 2B3g", "infrared": "B1u + B2u + B3u"}}, "structure": {"cell": {"a": 4.455, "b": 11.514, "c": 4.213}, "sites": [["Th", "4c", 0, 0.144, 0.25], ["Al", "4c", 0, 0.4306, 0.25]], "relaxed_in": "r²SCAN", "starting_structure": "a calculated one from the Materials Project"}, "ground_state": {"method": "r²SCAN", "program": "dft", "energy_above_hull_meV_per_atom": 14, "magnetic_order": "antiferromagnetic"}, "notes_on_the_results": {"notes": ["The run for the vibrations, on its own k-mesh and smearing, lost the crystal's weak moments. The largest, on Th, went from 0.154 to 0.000 μB. So these frequencies aren't those of the crystal's own magnetic state, which may have others.", "In r²SCAN the crystal has no gap, so any laser would be in resonance.", "Its harmonic spectrum, by frozen waves, isn't settled, since shifts of the atoms by about 0.003 Å changed the energy or the moments by more than harmonic forces allow. So its stability isn't known, and the same may have spoilt the numbers here.", "The remaining notes are on the crystal's structure and ground state.", "DFT often gives a metal weak moments that the real one lacks, so this one's may not be real."]}, "run_times": {"this_property": ["r²SCAN finite-difference Γ-point phonons with their ground state (8 atoms, 384 k-points, spin-polarised): 8.6 min on 16 vCPUs (Intel Xeon)."]}}